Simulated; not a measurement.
{"formula": "Hf2ON2", "space_group": "I4/mmm", "property": "point defect", "of": {"defect": "C on O's site"}, "method": {"name": "r²SCAN supercell at one k-point, searched from several starting structures in PBEsol, corrected for its size, and set against HSE06's band edges", "program": "VASP 6.6.1, with our DFT code for the band edges and the permittivity, and pydefect 0.10.1 for the correction", "known_error": "Twenty-four acceptors' levels were 0.26 eV from measured ones on average, and mostly too deep; formation energies were 0.5 eV off for Schottky and Frenkel pairs, nearly all in halides, and a like calculation of neutral oxygen vacancies was 0.8 eV off."}, "notes": ["Charges from +4 to −2 were calculated, in a supercell of 60 atoms whose images lie 10.9 Å apart. There, at one mean-value k-point, away from Γ, VASP relaxed 20 defect structures with PBEsol, and then, with r²SCAN, the best at each charge that the defect held. A relaxation stops, often at its first step in the second functional, once it is predicted to gain under 4 meV more in the first or 8 meV in the second, and that gain is counted. One that runs out of steps may have up to 50 meV left. The size correction (after Kumagai and Oba) uses a static permittivity of 6.4 to 15.0 by axis.", "N₂ and O₂ are taken as no richer than at 1000 K and 1 bar, and all else is at 0 K.", "The remaining notes are on the crystal's structure and ground state.", "The gap in r²SCAN is typically 20 to 30% too narrow, by our tests."], "caution": "Some of these results are doubtful; see the notes after them.", "structure": {"cell": {"a": 3.991, "c": 10.852}, "sites": [["Hf", "4e", 0, 0, 0.179], ["O", "2a", 0, 0, 0], ["N", "4d", 0, 0.5, 0.25]], "relaxed_in": "r²SCAN", "starting_structure": "a calculated one from the Open Quantum Materials Database"}, "values": {"host_band_gap_eV": 3.02, "stable_charges": [2, 0, -1, -2], "transition_levels": [{"charges": "+2/0", "above_valence_band_eV": 0.04, "below_conduction_band_eV": 2.98}, {"charges": "0/-1", "above_valence_band_eV": 2.14, "below_conduction_band_eV": 0.89}, {"charges": "-1/-2", "above_valence_band_eV": 2.97, "below_conduction_band_eV": 0.05}], "formation_energy_with_fermi_level_at_valence_band_top_eV": {"+3": 4.37, "+2": 4.13, "+1": 4.54, "0": 4.21, "-1": 6.35, "-2": 9.32}, "formation_energy_with_fermi_level_in_mid_gap_eV": 4.21, "growth_for_these_energies": {"favours_the_defect": "most", "chemical_potentials_from_elements_at_0_K_eV": {"C": 0.0, "O": -4.58}, "in_equilibrium_with": ["the phases into which the crystal would decompose, in its place", "elemental C", "solid Hf₃N₄ from the Materials Project", "solid Hf₂CN from our own calculations"]}, "unpaired_electrons": {"+2": 0, "0": 2, "-1": 1, "-2": 0}, "capture_of_a_carrier": {"charge_before": -1, "captures": "hole", "zero_phonon_line_eV": 2.14, "relaxation_energy_eV": 0.55, "mean_phonon_energy_meV": 54, "huang_rhys_factor": 10.3, "classical_barrier_to_nonradiative_capture_eV": 1.14, "emission_peak_if_radiative_eV": 1.59, "emission_width_at_300_K_eV": 0.46}}, "ground_state": {"method": "r²SCAN", "program": "our DFT code", "energy_above_hull_meV_per_atom": 46, "magnetic_order": "none"}, "notes_on_the_results": {"notes": ["Aligned by the mean electrostatic potential, HSE06's valence-band top lies 0.43 eV below r²SCAN's, and its conduction-band bottom 0.21 eV above r²SCAN's, whose gap is 2.38 eV with the supercell's settings. These values leave out spin–orbit coupling, which hardly changes the ground state's gap. Unless it is said below, a deep level stays put while those edges move, so its depth changes by that edge's shift.", "The level (+2/0) takes more than one electron at once (negative U), and there the charge +1 lies 0.37 eV higher.", "At a charge of −2, it has 2 Hf at 2.00 Å, where O had 2 Hf at 1.94 Å. At a charge of −1, with one unpaired electron and 68% of the atoms' spin on one C, it has 2 Hf at 2.06 Å, where O had 2 Hf at 1.94 Å. At a charge of 0, with two unpaired electrons and 76% of the atoms' spin on one C, it has 2 Hf at 2.14 Å, where O had 2 Hf at 1.94 Å. At a charge of +2, it has 1 O at 1.34 Å, where O had 2 Hf at 1.94 Å (of which 2 Hf are now 2.43 Å away), and lies 1.4 Å off the site, and one O atom has moved 1.3 Å towards the defect's site.", "These energies put the crystal 43 meV per atom above its competing phases of other formulas, so it is taken as level with them, which narrows the chemical potentials' range or fixes them.", "At a charge of −1 the defect can capture a hole from the valence-band top, which frees 2.14 eV. The atoms then move, by 1.7 amu^½ Å in mass-weighted distance, and give 0.55 eV to phonons, so the emission peaks at 1.59 eV. Of that relaxation, 0.24 eV is the correction for the cell's size, mostly for the ions' polarisation beyond it. The motion and its forces are only those within the cell. By the forces that set off that motion, the phonons' mean energy is 54 meV, and so the Huang–Rhys factor is 10. That makes the band 0.41 eV wide at half its height in the cold, and 0.46 eV at 300 K. The two states' parabolas cross 1.1 eV up, which is the classical barrier to capture without light. Any error in HSE06's gap passes into these energies. Stiff modes rule the phonons' mean energy, so the Huang–Rhys factor is a lower bound. In our tests in GaN, this method's emission peaks were 0.15 to 0.9 eV too low.", "That near the valence-band top, and at so high a charge, (+2/0) may not lie in the gap at all, given the error of the correction for the cell's size. That near the conduction-band bottom, and at so high a charge, (−1/−2) may not lie in the gap at all, given the error of the correction for the cell's size.", "With the Fermi level at the valence-band top, the formation energy is 5.49 eV at a charge of +4. By these runs that charge is never stable, and in a larger cell the defect may not keep it.", "At a charge of +3, where it isn't stable, the last carriers may be the band's own, which only so small a cell holds near the defect. The size correction reaches 1.8 eV, so the energy at a charge of +3 is less sure. The level (+2/0) lies inside r²SCAN's own valence band, and would leave the gap if it moved with that edge to HSE06's. The level (−1/−2) lies inside r²SCAN's own conduction band, and would leave the gap if it moved with that edge to HSE06's. Each charge's spin was chosen in PBEsol, at a k-point that splits degenerate levels, so a higher one may be the true one. Only the nearest neighbours are listed, so longer bonds may be left out. HSE06 often makes so wide a gap too narrow, by a few tenths of an eV or, in the widest, by over 2 eV, so levels may lie further from one edge or both than is given, and one just inside the true gap may be missed. The edges' error also passes into the formation energies of charged states, and of those with a shallow or localised carrier.", "The remaining notes are on the crystal's structure and ground state.", "The crystal's relaxation began in space group C2/m with 5 atoms in the primitive cell, and ended within 0.03 Å of the higher symmetry of space group I4/mmm.", "The crystal lies 46 meV per atom above another structure of this formula, one from the Materials Project in space group P1."]}, "run_times": {"this_property": ["Our DFT code, r²SCAN single point, 2 runs (5 atoms): 4 s (128 k-points) and 6 s (512 k-points) on 4 vCPUs (AMD EPYC).", "Our DFT code, HSE06 single point with band energies (5 atoms, 128 k-points, bands at 5 k-points): 42 s on 16 vCPUs (AMD EPYC).", "Our DFT code, r²SCAN single point with band energies (5 atoms, 243 k-points, bands at 4 k-points): 5 s on 4 vCPUs (AMD EPYC).", "Our DFT code, r²SCAN DFPT Γ-point phonons, permittivity and Born charges with their ground state (5 atoms, 192 k-points, 768-point k-mesh for the field's response in a reduced basis, 2,160-point k-mesh for the sum of the electric susceptibility): 2.3 min on 16 vCPUs (AMD EPYC).", "pydefect, finite-size charge corrections, 28 runs: 2 to 4 s each on 4 vCPUs, summing to 81 s.", "Its runs, timed or not, include those on the perfect crystal, and any on an element, but not those behind its hull of competing phases."]}}